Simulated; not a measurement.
{"formula": "MgGa2SiAs4", "space_group": "I-42m", "property": "point defect", "of": {"defect": "Al on Si's site"}, "method": {"name": "r²SCAN supercell at one k-point, searched from several starting structures in PBEsol, corrected for its size, and set against HSE06's band edges", "program": "VASP 6.6.1, with our DFT code for the band edges and the permittivity, and pydefect 0.10.1 for the correction", "known_error": "Twenty-four acceptors' levels were 0.26 eV from measured ones on average, and mostly too deep; formation energies were 0.5 eV off for Schottky and Frenkel pairs, nearly all in halides, and a like calculation of neutral oxygen vacancies was 0.8 eV off."}, "notes": ["Charges from +1 to −1 were calculated, in a supercell of 48 atoms whose images lie 10.7 Å apart. There, at one mean-value k-point, away from Γ, VASP relaxed eight defect structures with PBEsol, and then, with r²SCAN, the best at each charge that the defect held. A relaxation stops, often at its first step in the second functional, once it is predicted to gain under 4 meV more in the first or 8 meV in the second, and that gain is counted. One that runs out of steps may have up to 50 meV left. The size correction (after Kumagai and Oba) uses a static permittivity of 12.5.", "Only the nearest neighbours are listed, so longer bonds may be left out.", "The remaining notes are on the crystal's structure and ground state.", "The gap in r²SCAN is typically 20 to 30% too narrow, by our tests."], "structure": {"cell": {"a": 5.769, "c": 11.111}, "sites": [["Mg", "2a", 0, 0, 0], ["Ga", "4d", 0, 0.5, 0.25], ["Si", "2b", 0, 0, 0.5], ["As", "8i", 0.2341, 0.2341, 0.3751]], "relaxed_in": "r²SCAN", "starting_structure": "a calculated one from the Alexandria database"}, "values": {"host_band_gap_eV": 1.55, "stable_charges": [0, -1], "transition_levels": [{"charges": "0/-1", "above_valence_band_eV": 0.04, "below_conduction_band_eV": 1.51, "kind": "shallow acceptor"}], "formation_energy_with_fermi_level_at_valence_band_top_eV": {"0": 1.12, "-1": 1.16}, "formation_energy_with_fermi_level_in_mid_gap_eV": 0.39, "growth_for_these_energies": {"favours_the_defect": "most", "chemical_potentials_from_elements_at_0_K_eV": {"Al": -1.19, "Si": -0.28}, "in_equilibrium_with": ["the phases into which the crystal would decompose, in its place", "solid MgSiAs₂ from the Materials Project", "solid AlAs from the Materials Project", "solid Mg₃As₂ from the Materials Project", "solid MgAs₄ from the Materials Project"]}}, "ground_state": {"method": "r²SCAN", "program": "our DFT code", "energy_above_hull_meV_per_atom": 14, "magnetic_order": "none"}, "notes_on_the_results": {"notes": ["Aligned by the mean electrostatic potential, HSE06's valence-band top lies 0.19 eV below r²SCAN's, and its conduction-band bottom 0.19 eV above r²SCAN's, whose gap is 1.18 eV with the supercell's settings. Unless it is said below, a deep level stays put while those edges move, so its depth changes by that edge's shift.", "The level (0/−1) is shallow: no deeper state of its hole was found by a search that began in PBEsol, and a hydrogen-like model with a calculated band mass of 0.43 free-electron masses binds it by roughly 0.038 eV.", "At a charge of −1, it has 4 As at 2.42 Å, where Si had 4 As at 2.36 Å.", "These energies put the crystal 14 meV per atom above its competing phases of other formulas, which is within the functional's error, so it is taken as level with them, which narrows the chemical potentials' range or fixes them.", "With the Fermi level less than 0.39 eV below the conduction-band bottom its energy is below zero, so it would form until it had pushed the Fermi level back."]}, "run_times": {"this_property": ["Our DFT code, r²SCAN single point (8 atoms, 75 k-points): 7 s on 4 vCPUs (AMD EPYC).", "Our DFT code, HSE06 single point with band energies (8 atoms, 75 k-points, bands at 2 k-points): 46 s on 16 vCPUs (AMD EPYC).", "Our DFT code, r²SCAN single point with band energies (8 atoms, 5×5×5 k-mesh, bands at 4 k-points): 8 s on 4 vCPUs (AMD EPYC).", "Our DFT code, r²SCAN DFPT Γ-point phonons, permittivity and Born charges with their ground state (8 atoms, 147 k-points, 8×8×8 k-mesh for the density and further k-points of its own for the field's response): 46 s on 16 vCPUs (AMD EPYC).", "pydefect, finite-size charge corrections, 7 runs: 2 s each on 4 vCPUs (AMD EPYC), summing to 14 s.", "Its runs, timed or not, include those on the perfect crystal, and any on an element, but not those behind its hull of competing phases."]}}